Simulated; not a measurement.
{"formula": "MnFe2O4", "space_group": "Fd-3m", "property": "the elastic constants, and the bulk, shear and Young's moduli", "method": {"name": "small strains, starting from the crystal as relaxed in PBE+D3", "program": "our DFT code", "run_in": "PBE+D3", "as_run": ["Our DFT code strained the relaxed crystal, in PBE+D3."], "in_general": "The cell is strained slightly along each independent direction, its atoms are relaxed, and the elastic constants are read from the stresses, in the ground state's own method and magnetic order. The moduli are Hill's means for a dense polycrystal at 0 K. They say how a perfect crystal gives at first, and nothing of when it yields or breaks. Our DFT code, VASP or ABINIT gives the forces and stresses, and our own scripts fit the constants to them. Outside our DFT code they also relax the atoms, and they correct VASP's stress for its cutoff.", "caveats": ["The ground state's runs didn't search the filling of the open d or f shell, so a state of lower energy, perhaps with a gap, may have been missed.", "It is calculated as a normal spinel, with all the Mn on the tetrahedral sites. Real samples are partly inverted."]}, "notes": ["Our DFT code strained the relaxed crystal, in PBE+D3."], "caution": "Some of these results are doubtful; see the notes after them.", "structure": {"origin_choice": 2, "cell": {"a": 8.393}, "sites": [["Mn", "8a", 0.125, 0.125, 0.125], ["Fe", "16d", 0.5, 0.5, 0.5], ["O", "32e", 0.2549, 0.2549, 0.2549]], "relaxed_in": "PBE+D3", "starting_structure": "a measured one from the Crystallography Open Database"}, "values": {"bulk_modulus_in_GPa": 158, "shear_modulus_in_GPa": 49, "Young's_modulus_in_GPa": 132}, "notes_on_the_results": {"notes": ["Elastic constants in GPa (atoms relaxed under strains of about 2%): C₁₁ = 200, C₁₂ = 136, C₄₄ = 64.1.", "A polycrystal, by Hill's mean: bulk modulus 158 GPa, shear modulus 48.5 GPa, Young's modulus 132 GPa, Poisson's ratio 0.36."], "on_the_method": {"caveats": ["D3's coefficients change steeply with this crystal's size, which may have given it a false cell, energy, modulus or magnetic order."]}}, "run_times": {"this_calculation": ["Our DFT code, PBE+D3 relaxation in a fixed cell for the elastic constants, 3 runs (14 atoms, 12×12×12 k-mesh, spin-polarised): from 30 s (3 steps) to 3.7 min (5 steps) on 16 vCPUs, summing to 6.3 min."]}}